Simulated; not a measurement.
{"formula": "BeAm2Si2O7", "space_group": "P-42_1m", "property": "refractive index and optical absorption", "method": {"name": "r²SCAN by independent particles, moved to HSE06's gap, without excitons, local fields, phonons or spin–orbit coupling", "program": "dft", "known_error": "In our test on PbTe, whose gap spin–orbit coupling nearly closes, this method falsely made it a solar cell of 28% efficiency."}, "notes": ["Spin–orbit coupling, which is left out, splits a partly filled f shell, and may change the gap and this spectrum markedly.", "The onsets share the error of HSE06's gap. We have no test on such magnets, and in our tests on four magnetic dioxides of actinides HSE06 missed the measured gap by 0.3 eV on average.", "The remaining notes are on the crystal's structure and ground state.", "Nearly all the compounds of Am from which the hull is built are copies of like elements' compounds, so a missing competing phase is likelier than usual.", "A partly filled 5f shell has several states in r²SCAN, and a calculation can end in one that is up to 0.1 eV per atom above the lowest, with another gap and another ranking of the magnetic orders. In our tests against measurement, r²SCAN bound trivalent americium too weakly, by about 0.8 eV for each Am atom, and tetravalent by 0.4. So it can make americium divalent where it really isn't.", "The ground state's moments on americium are the spins alone, without the orbital moments that spin–orbit coupling brings. In trivalent americium, the usual kind, the orbital moment cancels the spin, so americium may really have no moment.", "r²SCAN puts the filled 5f levels of americium too high and the empty ones too low, so the real gap may be much wider than r²SCAN's, as it was by 1.5 to 2 eV in our tests of three dioxides.", "The ground state's two gaps alone don't show whether spin–orbit coupling has inverted the bands.", "With spin–orbit coupling a gap in r²SCAN is usually too narrow, unless the bands are inverted, so it needn't be nearer the real one than the gap without.", "r²SCAN can choose the wrong magnetic order, or give one to a crystal that really has none."], "caution": "Some of these results are doubtful; see the notes after them.", "structure": {"cell": {"a": 7.551, "c": 5.32}, "sites": [["Be", "2a", 0, 0, 0], ["Am", "4e", 0.1621, 0.6621, 0.4849], ["Si", "4e", 0.3532, 0.8532, 0.035], ["O", "2c", 0, 0.5, 0.8575], ["O", "4e", 0.3568, 0.8568, 0.7333], ["O", "8f", 0.0842, 0.1676, 0.8341]], "relaxed_in": "r²SCAN", "starting_structure": "a guess, made by putting other elements into another crystal's structure, with its cell estimated from like compounds, by learned potentials and a fit to DFT's volumes"}, "values": {"refractive_index_at_long_wavelengths": 2.01, "electronic_permittivity": 4.03, "refractive_index_at_589_nm": 2.17, "refractive_index_at_589_nm_by_polarisation": {"across c": 2.23, "along c": 2.05}, "birefringence_at_long_wavelengths": 0.081, "birefringence_at_589_nm": 0.18, "abbe_number": null, "onset_of_direct_absorption_at_1_per_μm_eV": 1.84, "onset_above_band_gap_eV": 0.35, "onset_of_direct_absorption_at_10_per_μm_eV": 2.78, "direct_absorption_at_589_nm_per_μm": 1.6, "efficiency_of_an_ideal_solar_cell_0.5_μm_thick_by_direct_absorption_percent": 19.7}, "ground_state": {"method": "r²SCAN", "program": "dft", "energy_above_hull_meV_per_atom": 38, "magnetic_order": "ferromagnetic"}, "notes_on_the_results": {"notes": ["Spin–orbit coupling takes much of r²SCAN's gap, so this spectrum, which lacks it, may be far from the real one.", "Every transition is moved up by 1.19 eV, which makes the least direct gap 1.57 eV, as in HSE06. The band gap in HSE06 is 1.50 eV, and without phonons nothing is absorbed between the two.", "The transition across r²SCAN's least direct gap, at Γ, is weak: its Kane energy 2|p|²/m is 0.01 eV, as a mean over polarisations (0.02 across c and 0.00 along c). That is summed over the 3 transitions within about 0.03 eV of the lowest. No transition at that point up to 3.0 eV higher has a mean Kane energy of 1 eV.", "Some polarisation reaches 1 per μm at 1.82 eV, and at 1.91 eV all of them do, a spread of 0.08 eV. By axis, it is first reached at 1.82 eV across c and 1.91 eV along c.", "Up to 9 eV, the mean ε₂, smoothed by 0.1 eV, has peaks of 3.7 at 3.1 eV, 1.5 at 4.4 eV, 0.89 at 5.6 eV and 0.84 at 6.3 eV.", "Light of 589 nm lies above the direct gap, so the index there is the real part of a complex one, which we haven't tested and which can change fast with the wavelength. The mean index rises by 0.1958 from 656 to 486 nm, for an Abbe number of 6.0, which doesn't count, since the crystal absorbs at or near those wavelengths.", "Sunlight (AM1.5G) offers 29.1 mA/cm² above the band gap of 1.50 eV, of which a film 500 nm thick on a mirror, with no reflection at its front, absorbs 18.0 by direct transitions. With only the radiative loss of a perfect absorber with that gap, a film's efficiency would be 19.7%. That is as uncertain as the absorption near the edge.", "The shift exceeds the gap that it corrects, so the strength of the absorption near the edge is uncertain. Where that absorption is strong, the index is uncertain too, even at long wavelengths. In a magnet one shift for all transitions is crude, and those within an ion's own shell, which colour many such crystals, are missing. With Am, spin–orbit coupling could lower the edge by anything from almost nothing to about 1.2 eV, and no value from this spectrum is corrected for that. If p, d or f levels of Am form a band edge, spin–orbit coupling mixes them, which can brighten a weak or forbidden transition, though not one that parity forbids, and can shrink the spread between polarisations. r²SCAN misplaces the f levels of Am, so the transitions from or to them are unreliable."]}, "run_times": {"this_property": ["HSE06 single point with band energies (24 atoms, 36 k-points, bands at 4 k-points, spin-polarised): 6.2 min on 16 vCPUs (Intel Xeon).", "PBEsol+U single point (24 atoms, 8 k-points, spin-polarised): 30 s on 4 vCPUs (Intel Xeon).", "HSE06 single point (24 atoms, 36 k-points, spin-polarised): 2.4 min on 16 vCPUs (Intel Xeon).", "r²SCAN single point with independent-particle optics, 2 runs (24 atoms, 128 k-points, spin-polarised): 72 s (1 k-point for the optics, 76 empty bands) and 17 min (116 empty bands, k·p interpolation between the k-points) on 16 vCPUs (Intel Xeon).", "Together these used 7.1 vCPU-hours."]}}